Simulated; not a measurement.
{"formula": "NdPd2Ge", "space_group": "Pnma", "property": "plasma frequency and Fermi velocity", "method": {"name": "r²SCAN", "program": "Our DFT code and BoltzTraP2 26.3.1", "known_error": "In our tests on 28 metals, its plasma frequencies missed the measured ones by 13% in the median and were mostly too high, most of all in the magnets Fe and FeSn, at 1.7 and 2.6 times the measured."}, "notes": ["BoltzTraP2 interpolated the bands from 777 irreducible k-points. The sums over the Fermi surface are at 300 K, without spin–orbit coupling. The plasma frequency is Drude's, unscreened. All electrons are taken to have one mean free path λ, which isn't calculated. Correlations that make electrons heavier are left out.", "The remaining notes are on the crystal's structure and ground state.", "Nd is calculated as trivalent, with its 4f electrons held in the core, so their moment and levels are left out. Its PAW file is pslibrary's, regenerated with an added f projector that was set by agreement with VASP."], "values": {"plasma_frequency_eV": 2.28, "rms_fermi_velocity_1e5_m_per_s": 3.13, "resistivity_times_mean_free_path_1e-16_ohm_m2": 31.7, "lowest_plasma_frequency_eV": 1.74, "highest_plasma_frequency_eV": 2.52, "resistivity_times_mean_free_path_along_best_axis_1e-16_ohm_m2": 25.8, "resistivity_times_mean_free_path_along_worst_axis_1e-16_ohm_m2": 57.0}, "structure": {"cell": {"a": 7.629, "b": 7.024, "c": 5.727}, "sites": [["Nd", "4c", 0.0327, 0.25, 0.1496], ["Pd", "8d", 0.177, 0.0523, 0.5889], ["Ge", "4c", 0.3771, 0.25, 0.8489]], "relaxed_in": "r²SCAN", "starting_structure": "a calculated one from the Materials Project"}, "ground_state": {"method": "r²SCAN", "program": "our DFT code", "energy_above_hull_meV_per_atom": 0, "magnetic_order_without_4f_moments": "none"}, "notes_on_the_results": {"notes": ["The plasma frequency is 2.52 eV along a, 2.50 along b and 1.74 along c, with a root mean square of 2.28. On their own k-mesh, these sums have 0.39 states per eV and atom at the Fermi level.", "The resistivity times λ is 25.8 × 10⁻¹⁶ Ω m² along a, 26.0 along b and 57.0 along c, with a harmonic mean of 31.7."]}, "run_times": {"this_property": ["Our DFT code, r²SCAN single point with band energies, 7 runs (16 atoms, 160 k-points): from 16 s (bands at 54 k-points) to 48 s (bands at 777 k-points) on 16 vCPUs (AMD EPYC), summing to 3.9 min.", "BoltzTraP2, band interpolation and Boltzmann transport, 4 runs (16 atoms, 7 bands): from 2 s (128 irreducible k-points) to 5 s (777 irreducible k-points) on 4 vCPUs (Intel Xeon), summing to 14 s.", "Together these used 63 vCPU-minutes."]}}